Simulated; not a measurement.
{"formula": "Sn5Te6", "space_group": "R-3m", "property": "relaxed structure and formation energy", "method": {"name": "r²SCAN+rVV10", "program": "dft", "known_error": "On layered crystals in our tests, it missed measured formation enthalpies by 0.08 eV per atom and volumes by 1.9% on average. Its competing phases and elements may have used any of our builds. Put on one zero, their energies agreed within 0.13 meV per atom in nine of ten, but about one magnetic run in fifty ended in another state."}, "notes": ["The values with spin–orbit coupling rest on a further run, with no atom moved. All the others leave it out.", "The hull is built from a list of measured and predicted phases of these elements, in the same method. Most of those were relaxed by a learned potential and then loosely by DFT, which in a few left the potential's cell as it was.", "The states at the Fermi level are averaged over about 0.1 eV.", "A label such as Sn1 counts that element's sites, in the structure's order.", "The formation energy is relative to grey Sn and trigonal Te."], "values": {"formation_energy_eV_per_atom": -0.267, "energy_above_hull_meV_per_atom": 0, "cohesive_energy_eV_per_atom": 3.21, "band_gap_eV": 0.0, "states_at_fermi_level_per_eV_per_atom": 0.42, "unenhanced_sommerfeld_coefficient_mJ_per_K2_per_mol_of_atoms": 1.0, "density_g_per_cm3": 6.45, "volume_Å3_per_atom": 31.81, "magnetic_order": "none", "formation_energy_with_spin_orbit_eV_per_atom": -0.26, "band_gap_with_spin_orbit_eV": 0.0, "states_at_fermi_level_with_spin_orbit_per_eV_per_atom": 0.41, "dimensions_of_bonding": 2, "is_polar": false, "nearest_neighbours_Å": {"Sn–Te": 2.96}, "neighbours": {"Sn1": "6 Te at 3.10 Å [SnTe₆ octahedron]", "Sn2": "6 Te (3 at 3.03 and 3 at 3.19 Å) [SnTe₆ octahedron]", "Sn3": "6 Te (3 at 2.96 and 3 at 3.31 Å)", "Te1": "6 Sn (3 at 3.03 and 3 at 3.31 Å)", "Te2": "3 Sn at 2.96 Å", "Te3": "6 Sn (3 at 3.10 and 3 at 3.19 Å)"}, "lowest_mixture_of_other_formulas": [{"formula": "Sn4Te5", "space_group": "P-3m1", "share_of_atoms": 0.818, "formation_energy_eV_per_atom": -0.26, "structure_is_by_analogy": true}, {"formula": "SnTe", "space_group": "Fm-3m", "share_of_atoms": 0.182, "formation_energy_eV_per_atom": -0.283, "structure_is_from": "the Materials Project"}], "energy_above_that_mixture_meV_per_atom": -2}, "structure": {"cell": {"a": 4.34, "c": 64.353}, "sites": [["Sn", "3a", 0, 0, 0], ["Sn", "6c", 0, 0, 0.2744], ["Sn", "6c", 0, 0, 0.4524], ["Te", "6c", 0, 0, 0.0855], ["Te", "6c", 0, 0, 0.1897], ["Te", "6c", 0, 0, 0.3617]], "relaxed_in": "r²SCAN+rVV10", "before_relaxation": {"source": "a calculated one, made by putting other elements into a structure from the Materials Project or the Crystallography Open Database and relaxing it with the learned potential PET-OMat", "space_group": "R-3m", "cell": {"a": 4.421, "c": 64.191}, "sites": [["Sn", "3a", 0, 0, 0], ["Sn", "6c", 0, 0, 0.2735], ["Sn", "6c", 0, 0, 0.454], ["Te", "6c", 0, 0, 0.0868], ["Te", "6c", 0, 0, 0.1876], ["Te", "6c", 0, 0, 0.3622]]}}, "notes_on_the_results": {"notes": ["DFT reaches this structure both by itself and after a learned potential has taken the relaxation's first steps. No distortion of lower symmetry was looked for, except any that an order of spins or orbitals brings, so the crystal may be unstable against one.", "Through their 6 Te, Sn1 and Sn2 each share edges with 12 Sn, and corners with 6 Sn (Sn–Te–Sn 173 to 178°). Through its 6 Te, Sn3 shares edges with 9 Sn, and corners with 3 Sn (Sn–Te–Sn 173°).", "The strongest bonds, judged by their lengths, form layers, and the shortest contact between those is Te–Te at 3.88 Å.", "Another structure of this formula, one from Alexandria in space group C2/m, lies 17 meV per atom above the crystal.", "No moments survive from a start with parallel spins."]}, "run_times": {"relaxation_and_ground_state": ["The learned potential PET-MAD, first guess at the structure, which DFT may not use (11 atoms): 9 s on 4 vCPUs (AMD EPYC).", "r²SCAN+rVV10 single point, 4 runs (11 atoms): from 11 s (121 k-points, light settings) to 25 s (25 k-points, spin-polarised) on 4 vCPUs, summing to 70 s.", "r²SCAN+rVV10 relaxation, 3 runs (11 atoms): from 8 s (49 k-points, 5 steps) to 71 s (169 k-points, 8 steps) on 4 vCPUs, summing to 2.0 min.", "r²SCAN+rVV10 single point with band energies (11 atoms, 169 k-points, bands at 83 k-points): 11 s on 16 vCPUs (Intel Xeon).", "r²SCAN+rVV10 single point with density of states (11 atoms, 64 k-points, 512-point k-mesh for the density of states): 29 s on 4 vCPUs (Intel Xeon Platinum 8488C).", "r²SCAN+rVV10+SOC single point with density of states (11 atoms, 64 k-points, 512-point k-mesh for the density of states): 26 s on 16 vCPUs (AMD EPYC).", "Together these used 25 vCPU-minutes."]}}